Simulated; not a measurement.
{"formula": "Na5Pr4Si4O16F", "space_group": "I-4", "property": "Raman spectrum", "method": {"name": "harmonic modes at Γ, from force constants, Born charges and Raman tensors by perturbation theory in r²SCAN, with Placzek's formula for a powder's areas at 532 nm and 300 K, off resonance", "program": "Our DFT code, with our own scripts for the modes, their symmetries and their areas", "known_error": "In our tests on 40 insulators, half of 110 measured Raman lines were met within 1.4%, and nine in ten within 7%; the line of largest area was the one that is measured strongest in 8 of 10 crystals (whose spectra we took from memory), and no efficiency was set against a measured one."}, "notes": ["Strongest means of largest area. Widths aren't calculated, and a narrow line may stand taller.", "Only a few kinds of bond are examined in naming a mode's motion, so it may also stretch others.", "Our tests of these vibrations against measurement had no crystal with a partly filled 4f shell in the core.", "Stability away from Γ wasn't calculated.", "The remaining notes are on the crystal's structure and ground state.", "Pr is calculated as trivalent, with its 4f electrons held in the core, so their moment and levels are left out. Its PAW file is pslibrary's, regenerated with an added f projector that was set by agreement with VASP.", "Pr's filled 4f level can really lie above the anions' bands, and narrow the gap greatly.", "The gap in r²SCAN is usually too narrow, unless a real 4f level lies inside it."], "values": {"lines_allowed_by_symmetry": 65, "strongest_line_cm-1": 830, "strongest_line_percent_of_area": 17, "strongest_line_efficiency_1e-9_per_cm_per_sr": 27, "total_efficiency_1e-9_per_cm_per_sr": 160, "lines": [{"frequency_cm-1": 55, "symmetry": "B", "area_percent_of_strongest": 4, "kinetic_energy_and_motion": "Na 56%, O 16%"}, {"frequency_cm-1": 76, "symmetry": "E", "area_percent_of_strongest": 18, "kinetic_energy_and_motion": "Pr 52%, O 38%"}, {"frequency_cm-1": 95, "symmetry": "A", "area_percent_of_strongest": 1, "kinetic_energy_and_motion": "Pr 54%, O 41%"}, {"frequency_cm-1": 98, "symmetry": "B", "area_percent_of_strongest": 2, "kinetic_energy_and_motion": "Na 43%, O 34%, Pr 18%"}, {"frequency_cm-1": 99, "symmetry": "A", "area_percent_of_strongest": 2, "kinetic_energy_and_motion": "Pr 65%"}, {"frequency_cm-1": 101, "symmetry": "B", "area_percent_of_strongest": 1, "kinetic_energy_and_motion": "Na 34%, Pr 29%, O 26%"}, {"frequency_cm-1": 115, "symmetry": "A", "area_percent_of_strongest": 12, "kinetic_energy_and_motion": "O 67%, Pr 25%; turns SiO₄ groups"}, {"frequency_cm-1": 116, "symmetry": "E", "area_percent_of_strongest": "<1", "kinetic_energy_and_motion": "Na 48%, Pr 35%"}, {"frequency_cm-1": 118, "symmetry": "B", "area_percent_of_strongest": 1, "kinetic_energy_and_motion": "Na 55%, O 24%"}, {"frequency_cm-1": 124, "symmetry": "E", "area_percent_of_strongest": "<1", "kinetic_energy_and_motion": "Na 85%"}, {"frequency_cm-1": 136, "symmetry": "E", "area_percent_of_strongest": 2, "kinetic_energy_and_motion": "Na 82%"}, {"frequency_cm-1": 137, "symmetry": "A", "area_percent_of_strongest": 5, "kinetic_energy_and_motion": "Na 82%"}, {"frequency_cm-1": 147, "symmetry": "B", "area_percent_of_strongest": 8, "kinetic_energy_and_motion": "Na 58%, Pr 30%"}, {"frequency_cm-1": 147, "symmetry": "E", "area_percent_of_strongest": 5, "kinetic_energy_and_motion": "Na 60%, O 26%"}, {"frequency_cm-1": 154, "symmetry": "A", "area_percent_of_strongest": 14, "kinetic_energy_and_motion": "Na 50%, Pr 25%, O 22%"}, {"frequency_cm-1": 155, "symmetry": "B", "area_percent_of_strongest": 2, "kinetic_energy_and_motion": "Na 75%, O 16%"}, {"frequency_cm-1": 158, "symmetry": "E", "area_percent_of_strongest": 2, "kinetic_energy_and_motion": "O 38%, Na 37%, Pr 18%"}, {"frequency_cm-1": 164, "symmetry": "A", "area_percent_of_strongest": "<1", "kinetic_energy_and_motion": "O 39%, Na 35%, Pr 18%"}, {"frequency_cm-1": 171, "symmetry": "E", "area_percent_of_strongest": 2, "kinetic_energy_and_motion": "Na 48%, Pr 22%, O 19%"}, {"frequency_cm-1": 177, "symmetry": "A", "area_percent_of_strongest": 5, "kinetic_energy_and_motion": "Pr 45%, O 33%"}, {"frequency_cm-1": 186, "symmetry": "B", "area_percent_of_strongest": 3, "kinetic_energy_and_motion": "O 55%, Pr 28%"}, {"frequency_cm-1": 188, "symmetry": "B", "area_percent_of_strongest": 5, "kinetic_energy_and_motion": "O 45%, Na 30%, Pr 23%"}, {"frequency_cm-1": 189, "symmetry": "A", "area_percent_of_strongest": 7, "kinetic_energy_and_motion": "Na 76%"}, {"frequency_cm-1": 201, "symmetry": "E", "area_percent_of_strongest": 4, "kinetic_energy_and_motion": "O 43%, Pr 28%, Na 16%"}, {"frequency_cm-1": 210, "symmetry": "A", "area_percent_of_strongest": 18, "kinetic_energy_and_motion": "O 62%, Si 28%; shifts SiO₄ groups"}, {"frequency_cm-1": 211, "symmetry": "E", "area_percent_of_strongest": 3, "kinetic_energy_and_motion": "O 60%, Pr 19%, Si 15%; stretches Pr–O"}, {"frequency_cm-1": 225, "symmetry": "B", "area_percent_of_strongest": 5, "kinetic_energy_and_motion": "O 67%, Si 18%"}, {"frequency_cm-1": 225, "symmetry": "B", "area_percent_of_strongest": 2, "kinetic_energy_and_motion": "Pr 54%, O 22%, Na 17%"}, {"frequency_cm-1": 225, "symmetry": "E", "area_percent_of_strongest": 5, "kinetic_energy_and_motion": "O 51%, Pr 28%, Si 16%"}, {"frequency_cm-1": 231, "symmetry": "A", "area_percent_of_strongest": 1, "kinetic_energy_and_motion": "O 79%; turns SiO₄ groups"}, {"frequency_cm-1": 241, "symmetry": "B", "area_percent_of_strongest": 1, "kinetic_energy_and_motion": "F 44%, O 31%"}, {"frequency_cm-1": 247, "symmetry": "A", "area_percent_of_strongest": 6, "kinetic_energy_and_motion": "O 62%, Si 17%; stretches Pr–O"}, {"frequency_cm-1": 263, "symmetry": "B", "area_percent_of_strongest": 5, "kinetic_energy_and_motion": "O 76%, Pr 17%; turns SiO₄ groups"}, {"frequency_cm-1": 275, "symmetry": "E", "area_percent_of_strongest": 41, "kinetic_energy_and_motion": "O 79%; turns SiO₄ groups"}, {"frequency_cm-1": 287, "symmetry": "E", "area_percent_of_strongest": 17, "kinetic_energy_and_motion": "F 59%, O 31%"}, {"frequency_cm-1": 296, "symmetry": "E", "area_percent_of_strongest": 19, "kinetic_energy_and_motion": "O 77%; stretches Pr–O"}, {"frequency_cm-1": 313, "symmetry": "A", "area_percent_of_strongest": 27, "kinetic_energy_and_motion": "O 76%; turns SiO₄ groups"}, {"frequency_cm-1": 314, "symmetry": "B", "area_percent_of_strongest": 3, "kinetic_energy_and_motion": "O 71%, Si 27%; shifts SiO₄ groups"}, {"frequency_cm-1": 377, "symmetry": "B", "area_percent_of_strongest": 1, "kinetic_energy_and_motion": "O 97%; bends SiO₄ groups"}, {"frequency_cm-1": 383, "symmetry": "A", "area_percent_of_strongest": 10, "kinetic_energy_and_motion": "O 97%; bends SiO₄ groups"}, {"frequency_cm-1": 387, "symmetry": "E", "area_percent_of_strongest": 39, "kinetic_energy_and_motion": "O 96%; bends SiO₄ groups"}, {"frequency_cm-1": 400, "symmetry": "A", "area_percent_of_strongest": 9, "kinetic_energy_and_motion": "O 97%; bends SiO₄ groups"}, {"frequency_cm-1": 401, "symmetry": "B", "area_percent_of_strongest": 19, "kinetic_energy_and_motion": "O 92%; bends SiO₄ groups"}, {"frequency_cm-1": 426, "symmetry": "E", "area_percent_of_strongest": "<1", "kinetic_energy_and_motion": "O 86%; bends SiO₄ groups"}, {"frequency_cm-1": 497, "symmetry": "B", "area_percent_of_strongest": 7, "kinetic_energy_and_motion": "O 72%, Si 27%; bends SiO₄ groups"}, {"frequency_cm-1": 500, "symmetry": "E", "area_percent_of_strongest": 2, "kinetic_energy_and_motion": "O 72%, Si 27%; bends SiO₄ groups"}, {"frequency_cm-1": 504, "symmetry": "A", "area_percent_of_strongest": "<1", "kinetic_energy_and_motion": "O 72%, Si 27%; bends SiO₄ groups"}, {"frequency_cm-1": 509, "symmetry": "A", "area_percent_of_strongest": 3, "kinetic_energy_and_motion": "O 77%, Si 23%; bends SiO₄ groups"}, {"frequency_cm-1": 514, "symmetry": "B", "area_percent_of_strongest": 3, "kinetic_energy_and_motion": "O 67%, Si 31%; bends SiO₄ groups"}, {"frequency_cm-1": 528, "symmetry": "E", "area_percent_of_strongest": 8, "kinetic_energy_and_motion": "O 73%, Si 26%; bends SiO₄ groups"}, {"frequency_cm-1": 530, "symmetry": "A", "area_percent_of_strongest": 27, "kinetic_energy_and_motion": "O 77%, Si 22%; bends SiO₄ groups"}, {"frequency_cm-1": 552, "symmetry": "B", "area_percent_of_strongest": "<1", "kinetic_energy_and_motion": "O 90%; bends SiO₄ groups"}, {"frequency_cm-1": 552, "symmetry": "E", "area_percent_of_strongest": 2, "kinetic_energy_and_motion": "O 88%; bends SiO₄ groups"}, {"frequency_cm-1": 830, "symmetry": "A", "area_percent_of_strongest": 100, "kinetic_energy_and_motion": "O 84%, Si 16%; stretches Si–O"}, {"frequency_cm-1": 835, "symmetry": "B", "area_percent_of_strongest": 3, "kinetic_energy_and_motion": "O 89%; stretches Si–O"}, {"frequency_cm-1": 841, "symmetry": "E", "area_percent_of_strongest": "<1", "kinetic_energy_and_motion": "O 88%; stretches Si–O"}, {"frequency_cm-1": 883, "symmetry": "E", "area_percent_of_strongest": 1, "kinetic_energy_and_motion": "O 63%, Si 37%; stretches Si–O antisymmetrically"}, {"frequency_cm-1": 887, "symmetry": "B", "area_percent_of_strongest": 3, "kinetic_energy_and_motion": "O 56%, Si 43%; stretches Si–O antisymmetrically"}, {"frequency_cm-1": 888, "symmetry": "A", "area_percent_of_strongest": 12, "kinetic_energy_and_motion": "O 66%, Si 34%; stretches Si–O antisymmetrically"}, {"frequency_cm-1": 923, "symmetry": "A", "area_percent_of_strongest": "<1", "kinetic_energy_and_motion": "O 58%, Si 42%; stretches Si–O antisymmetrically"}, {"frequency_cm-1": 925, "symmetry": "E", "area_percent_of_strongest": 35, "kinetic_energy_and_motion": "O 57%, Si 43%; stretches Si–O antisymmetrically"}, {"frequency_cm-1": 927, "symmetry": "B", "area_percent_of_strongest": "<1", "kinetic_energy_and_motion": "O 57%, Si 43%; stretches Si–O antisymmetrically"}, {"frequency_cm-1": 947, "symmetry": "E", "area_percent_of_strongest": "<1", "kinetic_energy_and_motion": "O 60%, Si 39%; stretches Si–O antisymmetrically"}, {"frequency_cm-1": 957, "symmetry": "B", "area_percent_of_strongest": 18, "kinetic_energy_and_motion": "O 63%, Si 36%; stretches Si–O antisymmetrically"}, {"frequency_cm-1": 957, "symmetry": "A", "area_percent_of_strongest": 6, "kinetic_energy_and_motion": "O 58%, Si 41%; stretches Si–O antisymmetrically"}], "optical_modes_by_where_symmetry_allows_them": {"Raman": "21A", "Raman and infrared": "22B + 22E"}, "mean_electronic_permittivity": 3.01}, "structure": {"cell": {"a": 12.019, "c": 5.495}, "sites": [["Na", "2a", 0, 0, 0], ["Na", "8g", 0.0885, 0.3947, 0.4839], ["Pr", "8g", 0.1177, 0.8155, 0.48], ["Si", "8g", 0.1008, 0.2478, 0.991], ["O", "8g", 0.0371, 0.2183, 0.7378], ["O", "8g", 0.0452, 0.1832, 0.22], ["O", "8g", 0.1052, 0.3825, 0.0333], ["O", "8g", 0.2018, 0.7715, 0.0493], ["F", "2b", 0, 0, 0.5]], "relaxed_in": "r²SCAN", "starting_structure": "a calculated one from the Materials Project"}, "ground_state": {"method": "r²SCAN", "program": "our DFT code", "energy_above_hull_meV_per_atom": 0, "magnetic_order_without_4f_moments": "none"}, "notes_on_the_results": {"notes": ["In the vibration at 830 cm⁻¹, with the largest move of an atom taken as 0.1 Å, the first-order changes of length include +0.01 to +0.14 Å for Si–O (1.62 to 1.65 Å long, and changing most at 1.65), −0.04 to 0.00 Å for Pr–O (2.37 to 2.63 Å long, and changing most at 2.42) and −0.10 to 0.00 Å for Na–O (2.48 to 2.97 Å long, and changing most at 2.49).", "For the three strongest lines, the sites with at least 15% of the kinetic energy are: O4 (53%) and Si (16%) in the A line at 830 cm⁻¹; O4 (45%) and O2 (29%) in the E line at 275 cm⁻¹; O2 (33%), O1 (28%) and O3 (24%) in the E line at 387 cm⁻¹. An element's sites are numbered in the structure's order.", "Polar modes are given at their transverse frequencies, with only the Raman area that is scattered within about 15 cm⁻¹ of those. Their longitudinal and oblique waves scatter at other frequencies, up to 1028 cm⁻¹, and are left out of the lines, the total and the shares."]}, "run_times": {"this_property": ["Our DFT code, r²SCAN DFPT Γ-point phonons, permittivity and Born charges with their ground state (30 atoms, 24 k-points): 25 min on 16 vCPUs (Intel Xeon).", "Our DFT code, r²SCAN DFPT Raman tensors and χ⁽²⁾ with their ground state (30 atoms, 3×3×3 k-mesh, 4×4×4 k-mesh for the field's response in a reduced basis): 26 min on 16 vCPUs (Intel Xeon).", "Together these used 13 vCPU-hours."]}}